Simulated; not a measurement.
{"formula": "KBCl4", "space_group": "P2_1/m", "property": "relaxed structure and formation energy", "method": {"name": "r²SCAN+rVV10", "program": "dft"}, "notes": ["The hull is built from a list of measured and predicted phases of these elements, in the same method. Most of those were relaxed by a learned potential and then loosely by DFT, which in a few left the potential's cell as it was.", "A label such as Cl1 counts that element's sites, in the structure's order.", "The formation energy is relative to bcc K, α-rhombohedral B and Cl₂ molecules.", "The gap of a halide in r²SCAN+rVV10 is typically 25 to 35% too narrow, by our tests."], "structure": {"cell": {"a": 5.892, "b": 9.005, "c": 6.028, "beta": 98.04}, "sites": [["K", "2e", 0.1272, 0.25, 0.2257], ["B", "2e", 0.612, 0.25, 0.7283], ["Cl", "2e", 0.2978, 0.25, 0.7423], ["Cl", "2e", 0.6561, 0.25, 0.4289], ["Cl", "4f", 0.2545, 0.5832, 0.1261]], "relaxed_in": "r²SCAN+rVV10", "before_relaxation": {"source": "a calculated one from the Open Quantum Materials Database", "space_group": "P2_1/m", "cell": {"a": 6.113, "b": 9.64, "c": 6.174, "beta": 97.75}, "sites": [["K", "2e", 0.1699, 0.25, 0.2146], ["B", "2e", 0.6533, 0.25, 0.7148], ["Cl", "2e", 0.3512, 0.25, 0.733], ["Cl", "2e", 0.6924, 0.25, 0.421], ["Cl", "4f", 0.2164, 0.5937, 0.1455]]}}, "values": {"formation_energy_eV_per_atom": -1.579, "energy_above_hull_meV_per_atom": 12, "cohesive_energy_eV_per_atom": 3.66, "band_gap_eV": 6.48, "gap_is_direct": false, "least_direct_gap_eV": 6.56, "density_g_per_cm3": 2.01, "volume_Å3_per_atom": 26.39, "magnetic_order": "none", "dimensions_of_bonding": 3, "is_polar": false, "nearest_neighbours_Å": {"B–Cl": 1.86, "K–Cl": 3.14}, "neighbours": {"K": "8 Cl at 3.14 to 3.24 Å", "B": "4 Cl (3 at 1.86 and 1 at 1.87 Å)", "Cl1": "1 B at 1.87 Å and 2 K at 3.14 and 3.21 Å", "Cl2": "1 B at 1.86 Å and 2 K at 3.18 and 3.19 Å", "Cl3": "1 B at 1.86 Å and 2 K at 3.17 and 3.24 Å"}, "lowest_mixture_of_other_formulas": [{"formula": "BCl3", "space_group": "P6_3/m", "share_of_atoms": 0.667, "formation_energy_eV_per_atom": -1.172, "structure_is_from": "the Materials Project"}, {"formula": "KCl", "space_group": "Fm-3m", "share_of_atoms": 0.333, "formation_energy_eV_per_atom": -2.288, "structure_is_from": "the Materials Project"}], "energy_above_that_mixture_meV_per_atom": -34}, "notes_on_the_results": {"notes": ["DFT reaches this structure both by itself and after a learned potential has taken the relaxation's first steps. No distortion of lower symmetry was looked for, except any that an order of spins or orbitals brings, so the crystal may be unstable against one.", "The crystal lies 12 meV per atom above another structure of this formula, one from our own calculations in space group I-42m. That structure has a formation energy of −1.591 eV per atom and 26.0 Å³ per atom, and is listed with 6 atoms in its primitive cell. On its own mesh of k-points, that structure's gap is 6.2 eV in r²SCAN+rVV10.", "No moments survive from a start with parallel spins.", "The band gap is indirect, from the zone-boundary point k = (0.5, 0, −0.5) to Γ. The least direct gap lies at the zone-boundary point k = (0.5, 0, −0.5). Here k is in the reciprocal axes of the conventional cell."], "on_the_method": {"known_error": "On compounds with a large volume per atom in our tests, it missed measured formation enthalpies by 0.06 eV per atom and volumes by 1.7% on average. Its competing phases and elements may have used any of our builds. Put on one zero, their energies agreed within 0.13 meV per atom in nine of ten, but about one magnetic run in fifty ended in another state."}}, "run_times": {"relaxation_and_ground_state": ["The learned potential PET-MAD, first guess at the structure, which DFT may not use (12 atoms): 13 s on 4 vCPUs (AMD EPYC).", "r²SCAN+rVV10 single point, 2 runs (12 atoms, 36 k-points, spin-polarised): 28 to 29 s each on 4 vCPUs (Intel Xeon).", "r²SCAN+rVV10 single point (12 atoms, 120 k-points): 5 s on 16 vCPUs (AMD EPYC).", "r²SCAN+rVV10 relaxation, 2 runs (12 atoms): 5 s (24 k-points, 2 steps) and 7 s (36 k-points, 5 steps) on 16 vCPUs (AMD EPYC).", "r²SCAN+rVV10 relaxation (12 atoms, 18 k-points, 5 steps): 27 s on 4 vCPUs (Intel Xeon).", "r²SCAN+rVV10 single point with band energies (12 atoms, 36 k-points, bands at 94 k-points): 5 s on 16 vCPUs (AMD EPYC).", "r²SCAN+rVV10 single point with band energies, 2 runs (12 atoms, 36 k-points): 14 s (bands at 10 k-points) and 20 s (bands at 21 k-points) on 4 vCPUs (Intel Xeon).", "Together these used 15 vCPU-minutes."]}}